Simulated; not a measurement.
{"formula": "Sc3RuAg2", "space_group": "P4/mmm", "property": "Mössbauer parameters", "of": {"nucleus": "99Ru"}, "method": {"name": "r²SCAN", "program": "dft", "known_error": "In our tests its isomer shifts missed 11 measured ones by 0.06 mm/s on average, of a range of 1.9."}, "notes": ["The parameters are for atoms at rest. Velocities are for the γ ray of 89.4 keV. The coupling is eQVzz, for the excited level's tabulated quadrupole moment Q of +231 mb (Stone, IAEA, INDC(NDS)-0833, 2021).", "The isomer shift is against Ru metal, from the density at the nucleus by a straight line that is fitted to the measured shifts of 11 sites. Four of those are complex ions, which we calculated in salts of our own choice. We haven't compared this nucleus's calculated couplings with measured ones."], "values": {"sites": {"Ru": {"isomer_shift_mm_per_s": -0.06, "quadrupole_coupling_mm_per_s": 0.4, "Vzz_1e21_V_per_m2": 5.11, "asymmetry": 0, "Vzz_axis": "along c"}}}, "structure": {"cell": {"a": 3.277, "c": 10.424}, "sites": [["Sc", "1a", 0, 0, 0], ["Sc", "2g", 0, 0, 0.3541], ["Ru", "1d", 0.5, 0.5, 0.5], ["Ag", "2h", 0.5, 0.5, 0.1756]], "relaxed_in": "r²SCAN", "starting_structure": "a calculated one from the Alexandria database"}, "ground_state": {"method": "r²SCAN", "program": "dft", "energy_above_hull_meV_per_atom": 5, "magnetic_order": "none"}, "notes_on_the_results": {"notes": ["By Löwdin's projections, Ru's d orbitals hold 7.58 electrons, and dxy + dx²−y² − (dxz + dyz)/2 − dz² is −0.10, with z along the axis of Vzz. These counts move charge from anions to cations, so they compare only between sites with like neighbours, and to about 0.03 electron. A positive imbalance makes Vzz more positive, but uneven p orbitals, which aren't counted, often outweigh it."]}, "run_times": {"this_property": ["r²SCAN single point with electric field gradients (6 atoms, 3,528 k-points): 11 s on 16 vCPUs (AMD EPYC).", "r²SCAN single point with electric field gradients (6 atoms, 1,600 k-points): 25 s on 4 vCPUs (AMD EPYC).", "r²SCAN single point (6 atoms, 768 k-points): 16 s on 4 vCPUs (AMD EPYC).", "Together these used 5.7 vCPU-minutes."]}}